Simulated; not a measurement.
{"formula": "CsPuP2S7", "space_group": "P2_1/c", "property": "Bader charges", "method": {"name": "r²SCAN+rVV10, with Bader's analysis of the density", "program": "our DFT code", "known_error": "In our tests on over 100 crystals, our DFT code's and VASP's mean charges of an element differed by 0.01 e in the median, and by about 0.3 e at most, in perchlorates, where our DFT code's match a calculation with all the electrons."}, "notes": ["Sites are numbered by element in the order of the structure's list, and are given only where an element's atoms differ by 0.05 e or more.", "A Bader charge is not an oxidation state: in a salt it's usually smaller, and in an alloy it also counts how the atoms share the space.", "Our own script averages the atoms' charges, and gives any maximum of the density on a bond between two like atoms of a non-metal or metalloid to those atoms.", "The values leave out spin–orbit coupling.", "The remaining notes are on the crystal's structure and ground state.", "A partly filled 5f shell has several states in r²SCAN, and a calculation can end in one that is up to 0.1 eV per atom above the lowest, with another gap and another ranking of the magnetic orders.", "r²SCAN puts the filled 5f levels of plutonium too high and the empty ones too low, so the real gap may be much wider than r²SCAN's.", "With spin–orbit coupling a gap in r²SCAN+rVV10 is usually too narrow, so it needn't be nearer the real one than the gap without.", "r²SCAN+rVV10 can choose the wrong magnetic order, or give one to a crystal that really has none."], "caution": "The crystal's structure or ground state is in some doubt; see the notes after the results.", "values": {"mean_charges_e": {"Cs": 0.84, "Pu": 1.88, "P": 1.65, "S": -0.86}, "charges_of_unlike_sites_e": {"P1": 1.69, "P2": 1.61, "S1": -0.9, "S2": -0.93, "S3": -0.92, "S4": -0.62, "S5": -0.87, "S6": -0.88, "S7": -0.88}, "mean_basin_volumes_Å3": {"Cs": 37.6, "Pu": 20.4, "P": 10.0, "S": 29.7}}, "structure": {"cell": {"a": 10.141, "b": 12.497, "c": 9.018, "beta": 91.17}, "sites": [["Cs", "4e", 0.0978, 0.1997, 0.1351], ["Pu", "4e", 0.3654, 0.6405, 0.6057], ["P", "4e", 0.2409, 0.6037, 0.9749], ["P", "4e", 0.3208, 0.0357, 0.8005], ["S", "4e", 0.1454, 0.5617, 0.786], ["S", "4e", 0.1543, 0.7071, 0.1127], ["S", "4e", 0.1768, 0.5258, 0.4252], ["S", "4e", 0.2602, 0.0509, 0.5736], ["S", "4e", 0.3577, 0.1906, 0.8537], ["S", "4e", 0.4185, 0.6671, 0.9252], ["S", "4e", 0.4835, 0.5581, 0.3213]], "relaxed_in": "r²SCAN+rVV10", "starting_structure": "a measured one from the Crystallography Open Database"}, "ground_state": {"method": "r²SCAN+rVV10", "program": "our DFT code", "energy_above_hull_meV_per_atom": 0, "magnetic_order": "ferromagnetic", "kind_of_order_is_decided_in_this_method": false}, "notes_on_the_results": {"notes": ["The remaining notes are on the crystal's structure and ground state.", "The ground state's moments on plutonium are the spins alone, without the orbital moments that spin–orbit coupling brings. The real moments on plutonium, and their order, may be quite different, or they may vanish.", "The magnetic order is undecided, since the lowest states are too close to rank with confidence.", "The ground state's band edges weren't searched for again with spin–orbit coupling, so its gap with that may be too wide."]}, "run_times": {"this_property": ["Our DFT code, r²SCAN+rVV10 single point with Bader charges (44 atoms, 32 k-points, spin-polarised): 3.9 min on 16 vCPUs (AMD EPYC)."]}}